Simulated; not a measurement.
{"formula": "Sr3Pd4Ge2", "space_group": "C2/m", "property": "Bader charges", "method": {"name": "r²SCAN, with Bader's analysis of the density", "program": "our DFT code", "known_error": "In our tests on over 100 crystals, our DFT code's and VASP's mean charges of an element differed by 0.01 e in the median, and by about 0.3 e at most, in perchlorates, where our DFT code's match a calculation with all the electrons."}, "notes": ["Sites are numbered by element in the order of the structure's list, and are given only where an element's atoms differ by 0.05 e or more.", "A Bader charge is not an oxidation state: in a salt it's usually smaller, and in an alloy it also counts how the atoms share the space.", "Our own script averages the atoms' charges, and gives any maximum of the density on a bond between two like atoms of a non-metal or metalloid to those atoms.", "Electrons between the atoms, as in an electride, count as an atom's unless the density has a maximum there."], "values": {"mean_charges_e": {"Sr": 1.38, "Pd": -0.89, "Ge": -0.29}, "charges_of_unlike_sites_e": {"Pd1": -0.83, "Pd2": -0.96}, "mean_basin_volumes_Å3": {"Sr": 19.9, "Pd": 27.0, "Ge": 22.7}}, "structure": {"cell": {"a": 11.546, "b": 4.377, "c": 9.053, "beta": 111.33}, "sites": [["Sr", "2a", 0, 0, 0], ["Sr", "4i", 0.3757, 0, 0.3051], ["Pd", "4i", 0.1642, 0, 0.4352], ["Pd", "4i", 0.2797, 0, 0.9282], ["Ge", "4i", 0.3468, 0, 0.697]], "relaxed_in": "r²SCAN", "starting_structure": "a calculated one from the Alexandria database"}, "ground_state": {"method": "r²SCAN", "program": "our DFT code", "energy_above_hull_meV_per_atom": 41, "magnetic_order": "none"}, "run_times": {"this_property": ["Our DFT code, r²SCAN single point with Bader charges (9 atoms, 480 k-points): 14 s on 16 vCPUs (AMD EPYC)."]}}